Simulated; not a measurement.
{"formula": "NH4BAsO4F", "space_group": "Cc", "property": "band gap", "method": {"name": "HSE06, without phonons or spin–orbit coupling, but for the values that name the coupling", "program": "dft"}, "structure": {"cell": {"a": 4.404, "b": 8.079, "c": 12.468, "beta": 90.14}, "sites": [["N", "4a", 0, 0.1487, 0], ["H", "4a", 0.013, 0.2666, 0.032], ["H", "4a", 0.198, 0.0863, 0.0164], ["H", "4a", 0.3227, 0.4144, 0.5357], ["H", "4a", 0.4634, 0.3455, 0.4193], ["B", "4a", 0.3899, 0.3399, 0.8052], ["As", "4a", 0.397, 0.0174, 0.7223], ["O", "4a", 0.0164, 0.4695, 0.0975], ["O", "4a", 0.1179, 0.1286, 0.2226], ["O", "4a", 0.1658, 0.4736, 0.8169], ["O", "4a", 0.2236, 0.1896, 0.7729], ["F", "4a", 0.0249, 0.1777, 0.4064]], "relaxed_in": "r²SCAN+rVV10", "starting_structure": "a calculated one from the Materials Project"}, "values": {"band_gap_eV": 6.86, "gap_type": "direct", "valence_top_at": "Γ", "conduction_bottom_at": "Γ", "least_direct_gap_eV": 6.86, "band_gap_with_spin_orbit_eV": 6.86}, "ground_state": {"method": "r²SCAN+rVV10", "program": "dft", "energy_above_hull_meV_per_atom": 20, "band_gap_eV": 5.49, "magnetic_order": "none"}, "notes_on_the_results": {"notes": ["Spin–orbit coupling doesn't change the gap in r²SCAN on this structure, and so is taken not to change HSE06's."], "on_the_method": {"known_error": "In our tests on 19 crystals other than halides to which it gave over 6 eV, HSE06 missed the measured gap, mostly an edge of absorption, by 0.65 eV on average, and was usually too narrow."}}, "run_times": {"this_property": ["HSE06 single point with band energies (24 atoms, 30 k-points, bands at 5 k-points): 29 s on 16 vCPUs (AMD EPYC).", "r²SCAN single point (24 atoms, 50 k-points): 16 s on 4 vCPUs (AMD EPYC).", "r²SCAN single point (24 atoms, 192 k-points): 14 s on 16 vCPUs (AMD EPYC).", "r²SCAN single point with band energies (24 atoms, 50 k-points, bands at 75 k-points): 11 s on 16 vCPUs (AMD EPYC).", "r²SCAN single point with band energies (24 atoms, 50 k-points, bands at 5 k-points): 13 s on 4 vCPUs (AMD EPYC).", "r²SCAN+SOC single point with band energies (24 atoms, 50 k-points, with a search for the band edges over many further k-points): 36 s on 16 vCPUs (AMD EPYC).", "Together these used 26 vCPU-minutes.", "Of these, the runs added for a study of the band edges with spin–orbit coupling (methods run: r²SCAN, r²SCAN+SOC) used 18 vCPU-minutes.", "A calculation may also rest on runs that weren't added for it."]}}